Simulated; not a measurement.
{"formula": "RbCu2VS4", "space_group": "Ama2", "property": "relaxed structure and ground state", "method": {"name": "revPBE", "program": "dft", "in_general": "The crystal is relaxed with density functional theory in a plane-wave PAW code, using revPBE, a GGA functional, with spin. DFT starts from a learned potential's guess (PET-MAD or PET-OMat) where that lies near the starting structure, and from the starting structure too where the guess goes far. A few collinear magnetic orders are tried wherever a moment survives, and the relaxation keeps the starting symmetry unless such an order lowers it. All this is at 0 K, for perfectly ordered crystals, without zero-point energy, spin–orbit coupling, a Hubbard U or long-range dispersion forces."}, "values": {"volume_Å3_per_atom": 25.58, "density_g_per_cm3": 3.18, "formation_energy_eV_per_atom": -0.82, "band_gap_eV": 1.11, "least_direct_gap_eV": 1.2, "magnetic_order": "none"}, "structure": {"cell": {"a": 7.706, "b": 19.323, "c": 5.496}, "sites": [["Rb", "4b", 0.25, 0.1827, 0], ["Cu", "4a", 0, 0, 0.2548], ["Cu", "4b", 0.25, 0.3997, 0.2424], ["V", "4b", 0.25, 0.3979, 0.7427], ["S", "4b", 0.25, 0.3069, 0.5087], ["S", "4b", 0.25, 0.4935, 0.513], ["S", "8c", 0.0167, 0.3979, 0.9743]], "relaxed_in": "revPBE", "starting_structure": "a measured one from the Crystallography Open Database", "before_relaxation": {"space_group": "Ama2", "cell": {"a": 7.382, "b": 18.187, "c": 5.413}, "sites": [["Rb", "4b", 0.25, 0.1822, 0], ["Cu", "4a", 0, 0, 0.2703], ["Cu", "4b", 0.25, 0.3943, 0.2479], ["V", "4b", 0.25, 0.3911, 0.7486], ["S", "4b", 0.25, 0.296, 0.5118], ["S", "4b", 0.25, 0.4924, 0.5159], ["S", "8c", 0.0076, 0.3908, 0.9807]]}}, "measured": ["Measured at an unlisted temperature: a = 7.382 Å, b = 18.187 Å and c = 5.413 Å (Tillinski et al., Acta Crystallographica C, 2001; COD 2011900). The relaxed volume is 12.6% larger. In the measured cell, the relaxed fractional coordinates put every atom within 0.20 Å of its measured place."], "notes_on_the_results": {"notes": ["Relaxed RbCu₂VS₄: space group Ama2, 16 atoms in the primitive cell, 25.58 Å³ per atom, 3.18 g/cm³", "Neighbours: Rb has 9 S at 3.61 to 3.87 Å [2 more S at 4.53 Å]. Cu1 and Cu2 have 4 S at 2.31 to 2.34 Å and 2 V at 2.75 to 2.76 Å [CuS₄ tetrahedron, angles 101 to 117°]. V has 4 S (1 at 2.18, 2 at 2.20 and 1 at 2.24 Å) and 4 Cu (2 at 2.75 and 2 at 2.76 Å) [VS₄ tetrahedron]. S1 has 1 V at 2.18 Å, 1 Cu at 2.31 Å (V–S–Cu 75°) and 4 Rb (1 at 3.61, 1 at 3.68 and 2 at 3.86 Å). S2 has 1 V at 2.24 Å, 3 Cu at 2.34 Å and 1 Rb at 3.66 Å. S3 has 1 V at 2.20 Å, 2 Cu at 2.32 Å and 2 Rb at 3.67 and 3.87 Å. The shortest Cu–Cu distance is 3.83 Å.", "Formation energy: −0.820 eV per atom, from bcc Rb (space group Im-3m), fcc Cu (space group Fm-3m), bcc V (space group Im-3m) and orthorhombic S₈ (space group Fddd).", "Magnetism: no moments survive from a start with parallel spins.", "Band gap (revPBE): 1.11 eV, indirect, from the zone-boundary point k = (0, 0.5, 0.5) to a point near k = (0.2, 0, 0). The least direct gap is 1.20 eV, at the zone-boundary point k = (0, 0.5, 0.5). Here k is in the reciprocal axes of the conventional cell."]}, "run_times": {"this_calculation": ["revPBE single point, 2 runs (16 atoms): 21 s (36 k-points, spin-polarised) and 34 s (135 k-points) on 4 vCPUs (Intel Xeon).", "revPBE relaxation (16 atoms, 36 k-points, 6 steps): 33 s on 4 vCPUs (Intel Xeon).", "revPBE single point with band energies, 2 runs (16 atoms, 24 k-points): 33 s (bands at 33 k-points) and 43 s (bands at 51 k-points) on 4 vCPUs (Intel Xeon).", "Together these used 11 vCPU-minutes."]}}